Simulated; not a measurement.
{"formula": "GdRu3B2", "space_group": "P6/mmm", "property": "electric field gradients and quadrupole couplings", "method": {"name": "r²SCAN", "program": "dft", "known_error": "In our tests on 74 crystals, none a known magnet or with a U, 83 quadrupole couplings lay typically 10% from the measured ones, but small ones can be far off, and in four salts with nearly degenerate d orbitals Fe's Mössbauer splittings were mostly 1.6 to 3 times too large."}, "notes": ["The gradients are for atoms at rest. Vzz is the tensor's principal value of largest size. A coupling is the size of eQVzz/h, for the isotope's tabulated quadrupole moment Q (Stone, IAEA, INDC(NDS)-0833, 2021).", "Spin–orbit coupling is left out, which can move the gradients at and beside Gd. In our tests it moved some heavy elements' by next to nothing, and Bi's in Bi₂Se₃ by over half.", "The gradient at Gd is less sure than the known error says: in our tests on three metals, Gd's was 0.4 to 1.6 times the measured one.", "The gradients are those of the magnetic state, whose order, uneven filling of the orbitals or slight distortion can give a site a gradient or an asymmetry that the structure's symmetry forbids. Where it makes a site's atoms differ, the largest is given. An NQR line leaves out the hyperfine field of that order, which would split it.", "The remaining notes are on the crystal's structure and ground state.", "r²SCAN can choose the wrong magnetic order in a metal."], "caution": "Some of these results are doubtful; see the notes after them.", "structure": {"cell": {"a": 5.495, "c": 3.019}, "sites": [["Gd", "1a", 0, 0, 0], ["Ru", "3g", 0.5, 0, 0.5], ["B", "2c", "1/3", "2/3", 0]], "relaxed_in": "r²SCAN", "starting_structure": "a measured one from the Crystallography Open Database"}, "values": {"sites": {"Gd": {"Vzz_1e21_V_per_m2": 26.9, "asymmetry": 0.0, "isotope": "155Gd", "quadrupole_coupling_size_MHz": 827, "highest_NQR_line_MHz": 413}, "Ru": {"Vzz_1e21_V_per_m2": 6.38, "asymmetry": 0.97, "isotope": "101Ru", "quadrupole_coupling_size_MHz": 71.0, "highest_NQR_line_MHz": 18.9}, "B": {"Vzz_1e21_V_per_m2": -0.15, "asymmetry": 0.0, "Vzz_axis": "along c", "isotope": "11B", "quadrupole_coupling_size_MHz": 0.145, "highest_NQR_line_MHz": 0.073}}}, "ground_state": {"method": "r²SCAN", "program": "dft", "energy_above_hull_meV_per_atom": 6, "magnetic_order": "ferromagnetic"}, "notes_on_the_results": {"notes": ["By Löwdin's projections, B's p orbital along the axis of Vzz holds 0.84 electrons, and the two across it 0.84 each on average. These counts move charge from anions to cations, so they compare only between sites with like neighbours, and to about 0.03 electron. In our tests an imbalance of under 0.2 electron followed the gradient poorly.", "At Gd and Ru, a coarser mesh of k-points may change the gradient by up to a quarter, or by 0.04 × 10²¹ V/m² where it is small.", "Where the asymmetry is near 1, Vzz's sign and axis say little."]}, "run_times": {"this_property": ["r²SCAN single point with electric field gradients, 2 runs (6 atoms, spin-polarised): 30 s (3,024 k-points) and 71 s (6,075 k-points) on 16 vCPUs (AMD EPYC).", "r²SCAN single point (6 atoms, 1,296 k-points, spin-polarised): 70 s on 4 vCPUs (AMD EPYC).", "Together these used 32 vCPU-minutes."]}}